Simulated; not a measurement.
{"formula": "BeF2", "space_group": "P3_121", "property": "band gap", "method": {"name": "HSE06, without phonons or spin–orbit coupling, but for the values that name the coupling", "program": "dft"}, "values": {"band_gap_eV": 10.91, "gap_type": "indirect", "valence_top_at": "K", "conduction_bottom_at": "Γ", "least_direct_gap_eV": 11.05, "least_direct_gap_at": "Γ", "band_gap_with_spin_orbit_eV": 10.91}, "structure": {"cell": {"a": 4.68, "c": 5.139}, "sites": [["Be", "3a", 0.4631, 0, "1/3"], ["F", "6c", 0.1339, 0.7213, 0.4441]], "relaxed_in": "r²SCAN", "starting_structure": "a measured one from the Crystallography Open Database"}, "ground_state": {"method": "r²SCAN", "program": "dft", "energy_above_hull_meV_per_atom": 0, "band_gap_eV": 9.43, "magnetic_order": "none"}, "notes_on_the_results": {"notes": ["Spin–orbit coupling doesn't change the gap in r²SCAN on this structure, and so is taken not to change HSE06's."], "on_the_method": {"known_error": "In our tests on 19 halides to which it gave over 6 eV, HSE06 was 2 eV narrower than the measured gap on average."}}, "run_times": {"this_property": ["HSE06 single point with band energies (9 atoms, 4×4×4 k-mesh, bands at 3 k-points): 11 s on 16 vCPUs (AMD EPYC).", "r²SCAN+SOC single point with band energies (9 atoms, 5×5×5 k-mesh, with a search for the band edges over many further k-points): 10 s on 16 vCPUs (AMD EPYC).", "Together these used 5.6 vCPU-minutes.", "Of these, the runs added for a study of the band edges with spin–orbit coupling (methods run: r²SCAN+SOC) used 2.7 vCPU-minutes.", "A calculation may also rest on runs that weren't added for it."]}}